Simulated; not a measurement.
{"formula": "AuSn2As3", "space_group": "Cc", "property": "Bader charges", "method": {"name": "r²SCAN+rVV10, with Bader's analysis of the density", "program": "our DFT code", "known_error": "In our tests on over 100 crystals, our DFT code's and VASP's mean charges of an element differed by 0.01 e in the median, and by about 0.3 e at most, in perchlorates, where our DFT code's match a calculation with all the electrons."}, "notes": ["Sites are numbered by element in the order of the structure's list, and are given only where an element's atoms differ by 0.05 e or more.", "A Bader charge is not an oxidation state: in a salt it's usually smaller, and in an alloy it also counts how the atoms share the space.", "Our own script averages the atoms' charges, and gives any maximum of the density on a bond between two like atoms of a non-metal or metalloid to those atoms.", "Electrons between the atoms, as in an electride, count as an atom's unless the density has a maximum there.", "The values leave out spin–orbit coupling."], "structure": {"cell": {"a": 7.327, "b": 12.757, "c": 7.386, "beta": 109.32}, "sites": [["Au", "4a", 0, 0.0886, 0], ["Sn", "4a", 0.0102, 0.248, 0.5214], ["Sn", "4a", 0.0296, 0.4201, 0.021], ["As", "4a", 0.3713, 0.0828, 0.1395], ["As", "4a", 0.3955, 0.2514, 0.6383], ["As", "4a", 0.4061, 0.4266, 0.1454]], "relaxed_in": "r²SCAN+rVV10", "starting_structure": "a calculated one from the Alexandria database"}, "values": {"mean_charges_e": {"Au": -0.28, "Sn": 0.76, "As": -0.42}, "charges_of_unlike_sites_e": {"As1": -0.49, "As2": -0.49, "As3": -0.27}, "mean_basin_volumes_Å3": {"Au": 27.7, "Sn": 25.7, "As": 27.9}}, "ground_state": {"method": "r²SCAN+rVV10", "program": "our DFT code", "energy_above_hull_meV_per_atom": 58, "magnetic_order": "none"}, "run_times": {"this_property": ["Our DFT code, r²SCAN+rVV10 single point with Bader charges (12 atoms, 288 k-points): 35 s on 16 vCPUs (AMD EPYC)."]}}